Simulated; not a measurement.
{"formula": "MnCrCl6", "space_group": "C2", "property": "one free layer's structure and bands, and the energy to peel it off the crystal", "method": {"name": "r²SCAN+U+rVV10 (U = 1.7 eV on Mn and 1 eV on Cr), with HSE06 for the gap that is marked so", "program": "dft", "known_error": "Layers with moments or a Hubbard U are all but untested against measurement, and in our tests of r²SCAN+rVV10 on others its exfoliation energies lay within the wide scatter of measurements for three crystals and 35% under the one measurement for a fourth, the gaps of 11 monolayers were on average a fifth narrower than tunnelling spectra give on a substrate (which itself narrows them), and the ionisation energies of three dichalcogenides were within 0.15 eV of the usual values on a substrate, so that with the narrow gaps their affinities came out 0.4 to 0.6 eV too large, while wide-gap BN's ionisation energy was 1.5 eV too small. Those tests were all without HSE06."}, "notes": ["The gap is called direct or indirect in the zone of the layer's magnetic cell.", "X lies along the layer's a, and Y along its b.", "The layer's gap and levels depend on the Hubbard U, and on the program: in our tests on three such layers, two programs' gaps differed by 0.03 to 0.5 eV.", "The layer's values leave out spin–orbit coupling.", "The free layer keeps the order of spins that it has within the crystal, and no other was tried.", "The shortest contact between the crystal's layers is Cl–Cl.", "The layer was relaxed with about 14 Å of vacuum between its images, keeping its symmetry, and wasn't tested for distortions or unstable vibrations. Its cell is converged to about 0.3% by its stress, with any steps made between relaxations in fixed cells.", "The space group and the ground state are the bulk crystal's, as are the sizes of the errors in the later notes, though their warnings about the method hold for the layer too.", "The remaining notes are on the crystal's structure and ground state.", "In our tests on five chlorides and bromides, the gap in r²SCAN with a U was up to 1.5 eV too narrow.", "r²SCAN+U+rVV10 can choose the wrong magnetic order, or give one to a crystal that really has none."], "caution": "Some of these results are doubtful; see the notes after them.", "values": {"exfoliation_energy_meV_per_Å2": 12.7, "exfoliation_energy_meV_per_atom": 50, "layer_band_gap_eV": 0.67, "layer_gap_is_direct": true, "layer_valence_top_at": "X", "layer_conduction_bottom_at": "X", "layer_band_gap_hse06_eV": 1.69, "layer_ionisation_energy_eV": 7.42, "layer_electron_affinity_eV": 6.76, "layer_magnetic_order": "antiferromagnetic", "layer_thickness_between_outermost_nuclei_Å": 2.82, "layer_strain_when_freed_percent": 0.0, "layer_spacing_in_the_crystal_Å": 5.79, "shortest_contact_between_layers_Å": 3.59}, "structure": {"free_layer": {"layer_group_in_its_standard_setting": "c211", "cell": {"a": 5.949, "b": 10.573, "gamma": 90.0}, "columns": ["element", "x", "y", "height_Å", "moment_within_its_sphere_μB"], "atoms": [["Mn", 0.0, 0.0115, 0.0, 3.78], ["Mn", 0.5, 0.5115, 0.0, -3.78], ["Cr", 0.0, 0.6791, 0.0, 2.69], ["Cr", 0.5, 0.1791, 0.0, -2.69], ["Cl", 0.3112, 0.6655, -1.411, -0.01], ["Cl", 0.8112, 0.1655, -1.411, 0.01], ["Cl", 0.3459, 0.3356, -1.339, 0.0], ["Cl", 0.8459, 0.8356, -1.339, 0.0], ["Cl", 0.3154, 0.0195, -1.309, -0.05], ["Cl", 0.8154, 0.5195, -1.309, 0.05], ["Cl", 0.1846, 0.5195, 1.309, 0.05], ["Cl", 0.6846, 0.0195, 1.309, -0.05], ["Cl", 0.1541, 0.8356, 1.339, 0.0], ["Cl", 0.6541, 0.3356, 1.339, 0.0], ["Cl", 0.1888, 0.1655, 1.411, 0.01], ["Cl", 0.6888, 0.6655, 1.411, -0.01]], "relaxed_in": "r²SCAN+U+rVV10 (U = 1.7 eV on Mn and 1 eV on Cr)"}, "bulk_crystal": {"cell": {"a": 5.949, "b": 10.573, "c": 6.039, "beta": 106.61}, "sites": [["Mn", "2a", 0, 0, 0], ["Cr", "2a", 0, 0.6681, 0], ["Cl", "4c", 0.221, 0.8247, 0.2327], ["Cl", "4c", 0.2429, 0.6554, 0.759], ["Cl", "4c", 0.2493, 0.5079, 0.2259]], "relaxed_in": "r²SCAN+U+rVV10 (U = 1.7 eV on Mn and 1 eV on Cr)", "starting_structure": "a calculated one from the Open Quantum Materials Database"}}, "ground_state": {"method": "r²SCAN+U+rVV10", "program": "dft", "energy_above_hull_meV_per_atom": 13, "magnetic_order": "antiferromagnetic"}, "notes_on_the_results": {"notes": ["Where the edges lie is less sure than the gap, since other valleys may come close.", "In HSE06, by the DFT code, at the same positions and without spin–orbit coupling, the layer's gap is 1.69 eV. The crystal's gap in HSE06 is 1.53 eV.", "The cell given is the layer's magnetic one, with 2 times the area of its chemical cell.", "Its electrons with a Hubbard U keep the orbitals that they fill in the crystal."]}, "run_times": {"this_property": ["r²SCAN+U+rVV10 single point, 10 runs (16 atoms, spin-polarised): from 17 s (18 k-points, cell with vacuum) to 50 s (126 k-points) on 16 vCPUs, summing to 5.5 min.", "r²SCAN+U+rVV10 relaxation in a fixed cell, 3 runs (16 atoms, 18 k-points, spin-polarised, cell with vacuum): from 23 s to 49 s (both of those: 5 steps) on 16 vCPUs, summing to 1.7 min.", "r²SCAN+U+rVV10 single point with band energies, 2 runs (16 atoms, 18 k-points, spin-polarised, cell with vacuum): 43 s (bands at 52 k-points) and 47 s (bands at 36 k-points) on 16 vCPUs (AMD EPYC).", "HSE06 single point with band energies (16 atoms, 6 k-points, bands at 2 k-points, spin-polarised, cell with vacuum): 69 s on 32 vCPUs (Intel Xeon).", "HSE06 single point with band energies (16 atoms, 24 k-points, bands at 2 k-points, spin-polarised): 20 s on 16 vCPUs (AMD EPYC).", "Together these used 3.0 vCPU-hours."]}}